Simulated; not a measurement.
{"formula": "C4H6O6Zn", "space_group": "P2_1/c", "property": "effective masses", "method": {"name": "r²SCAN+rVV10 without spin–orbit coupling or phonons, as the bare bands' conductivity masses, averaged over each edge's carriers at 300 K", "program": "The DFT code and BoltzTraP2 26.3.1", "known_error": "We have no test on bands as narrow as its holes', whose masses depend strongly on the functional, and whose real carriers often hop as small polarons, while in our tests the electrons' masses of 12 semiconductors were 8% off HSE06's."}, "notes": ["A carrier's mass is the harmonic mean over directions.", "The distance to the next band is the least at one k-point, among the states within 0.1 eV of the edge.", "Values are capped at 50 mₑ. A heavier mass is only rough, and the interpolation's noise can make it far too light.", "Coordinates of k are in the reciprocal axes of the conventional cell.", "The remaining notes are on the crystal's structure and ground state.", "The gap in r²SCAN+rVV10 is typically 20 to 30% too narrow, by our tests."], "caution": "Some of these results are doubtful; see the notes after them.", "structure": {"cell": {"a": 3.319, "b": 10.155, "c": 8.812, "beta": 95.94}, "sites": [["Zn", "2a", 0, 0, 0], ["H", "4e", 0.1684, 0.1308, 0.5645], ["H", "4e", 0.4478, 0.2084, 0.9231], ["H", "4e", 0.5248, 0.6773, 0.3923], ["C", "4e", 0.0854, 0.0558, 0.4794], ["C", "4e", 0.1627, 0.0804, 0.3191], ["O", "4e", 0.0524, 0.5084, 0.7234], ["O", "4e", 0.335, 0.1869, 0.288], ["O", "4e", 0.502, 0.1396, 0.0051]], "relaxed_in": "r²SCAN+rVV10", "starting_structure": "a measured one from the Crystallography Open Database"}, "values": {"electron_mass_mₑ": 2.8, "electron_masses_by_direction_mₑ": {"along a": 0.98, "normal to the ab plane": 16, "along b": "over 50"}, "electron_mass_within_layers_mₑ": 1.9, "electron_density_of_states_mass_mₑ": 7.6, "effective_density_of_conduction_states_at_300_K_per_cm3": 5.3e+20, "conduction_bottom_at": "near k = (0, 0, 0.39)", "distance_to_the_next_conduction_band_eV": 0.0, "hole_mass_mₑ": 4.8, "hole_masses_by_direction_mₑ": {"at 12° from c": 2.7, "at 12° from the normal to the bc plane": 4.1, "along b": "over 50"}, "hole_mass_within_layers_mₑ": 3.3, "hole_density_of_states_mass_mₑ": 13, "effective_density_of_valence_states_at_300_K_per_cm3": 1.2e+21, "valence_top_at": "near k = (0.44, 0, −0.4)", "distance_to_the_next_valence_band_eV": 0.0}, "ground_state": {"method": "r²SCAN+rVV10", "program": "dft", "energy_above_hull_meV_per_atom": 121, "magnetic_order": "none"}, "notes_on_the_results": {"notes": ["Electrons, whose edge lies at a point near k = (0, 0, 0.39): 0.98 mₑ along a, 15.9 normal to the ab plane and 100 along b, with a harmonic mean of 2.76. Within the layers the mass runs from 0.98 mₑ along a to 15.9 normal to the ab plane, with a harmonic mean of 1.85. Their density-of-states mass, with all bands and valleys, is 7.61 mₑ. At the edge's own wavevector, the next band lies 0.01 eV higher. Among the states within 0.1 eV of the edge, that vertical distance falls to zero.", "Holes, whose edge lies at a point near k = (0.44, 0, −0.4): 2.71 mₑ at 12° from c, 4.11 at 12° from the normal to the bc plane and 59 along b, with a harmonic mean of 4.77. Within the layers the mass runs from 2.71 mₑ at 12° from c to 4.11 at 12° from the normal to the bc plane, with a harmonic mean of 3.27. Their density-of-states mass, with all bands and valleys, is 13.5 mₑ. At the edge's own wavevector, the next band lies 0.03 eV lower. Among the states within 0.1 eV of the edge, that vertical distance falls to zero.", "HSE06 puts the conduction bottom at zone-boundary point k = (0, 0, 0.5), so the electrons' masses may differ from these.", "HSE06 puts the valence top at zone-boundary point k = (0, 0, 0.5), so the holes' masses may differ from these."]}, "run_times": {"this_property": ["r²SCAN+rVV10 single point with band energies, 6 runs (34 atoms, 40 k-points): from 6 s (bands at 2 k-points) to 20 s (bands at 320 k-points) on 16 vCPUs (AMD EPYC), summing to 85 s.", "BoltzTraP2, band interpolation and Boltzmann transport (34 atoms, 6 bands, 570 irreducible k-points): 5 s on 4 vCPUs (Intel Xeon).", "Together these used 23 vCPU-minutes."]}}